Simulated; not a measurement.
{"formula": "Li4WO5", "space_group": "P-1", "property": "point defect", "of": {"defect": "interstitial W"}, "method": {"name": "HSE06 supercell at one k-point, with the atoms held where r²SCAN left them after a search in PBEsol, and corrected for its size", "program": "VASP 6.6.1, with our DFT code for the band gap and the permittivities, and pydefect 0.10.1 for the correction"}, "notes": ["Charges from +6 to −4 were calculated, in a supercell of 100 atoms whose images lie 10.1 Å apart. There, at one mean-value k-point, away from Γ, VASP relaxed 27 defect structures with PBEsol, and then, with r²SCAN, the best at each charge that the defect held. A relaxation stops, often at its first step in the second functional, once it is predicted to gain under 4 meV more in the first or 8 meV in the second, and that gain is counted. One that runs out of steps may have up to 50 meV left. The size correction (after Kumagai and Oba) uses a static permittivity of 15 to 23 by axis.", "The remaining notes are on the crystal's structure and ground state.", "In a wide-gap oxide of Ti, V, Nb, Ta, Mo or W, the gap in r²SCAN is typically 0 to 15% below the measured edge of absorption, by our tests."], "caution": "Some of these results are doubtful; see the notes after them.", "structure": {"cell": {"a": 5.059, "b": 5.094, "c": 7.703, "alpha": 108.5, "beta": 101.8, "gamma": 101.29}, "sites": [["Li", "1a", 0, 0, 0], ["Li", "1f", 0.5, 0, 0.5], ["Li", "2i", 0.0703, 0.1929, 0.6977], ["Li", "2i", 0.1945, 0.3846, 0.3893], ["Li", "2i", 0.2788, 0.5965, 0.0982], ["W", "2i", 0.3917, 0.7795, 0.7821], ["O", "2i", 0.0737, 0.6094, 0.8451], ["O", "2i", 0.1663, 0.8118, 0.5722], ["O", "2i", 0.2779, 0.0107, 0.249], ["O", "2i", 0.3684, 0.1752, 0.9583], ["O", "2i", 0.4494, 0.4313, 0.664]], "relaxed_in": "r²SCAN", "starting_structure": "a calculated one from the Open Quantum Materials Database"}, "values": {"host_band_gap_eV": 5.06, "stable_charges": null, "transition_levels": [{"charges": "+6/+5", "above_valence_band_eV": 2.43, "below_conduction_band_eV": 2.63}, {"charges": "+5/+4", "above_valence_band_eV": 2.63, "below_conduction_band_eV": 2.43}, {"charges": "+4/+3", "above_valence_band_eV": 3.07, "below_conduction_band_eV": 1.98}, {"charges": "+3/+1", "above_valence_band_eV": null, "below_conduction_band_eV": null}, {"charges": "+1/0", "above_valence_band_eV": null, "below_conduction_band_eV": null}, {"charges": "0/-1", "above_valence_band_eV": null, "below_conduction_band_eV": null}]}, "ground_state": {"method": "r²SCAN", "program": "our DFT code", "energy_above_hull_meV_per_atom": 0, "magnetic_order": "none"}, "notes_on_the_results": {"notes": ["VASP then ran HSE06 on eight of the defect's structures and on the perfect cell, with the atoms held. Those are the states that were stable in r²SCAN or might become so, with any other spin that lay lowest in PBEsol but that neither of the two could hold, and the hybrid hasn't tested any other charge. The valence-band top is the perfect cell's highest level, moved by r²SCAN's step from its k-point to the true top, and the gap of 5.1 eV is HSE06's by our DFT code. These values leave out spin–orbit coupling, which narrows the ground state's gap by 0.07 eV.", "As the Fermi level rises through the gap, the defect's charge seems to go from +6 to +5, then +4, then +3, then +1, then 0, then −1. (+6/+5) lies 2.43 eV above the valence-band top and 2.63 eV below the conduction-band bottom. (+5/+4) lies 2.63 eV above the valence-band top and 2.43 eV below the conduction-band bottom. (+4/+3) lies 3.07 eV above the valence-band top and 1.98 eV below the conduction-band bottom. (+3/+1) isn't settled: at a charge of +2, a further electron may well be held like the one before it, but this method can't show by how much. Whatever that state's energy, the charges +3 and +1 cross 3.25 eV above the valence-band top and 1.81 eV below the conduction-band bottom. The charge of +1 may not be stable at all, since the state at a charge of +2 may lie lower. (+1/0) isn't settled, and came out 3.68 eV above the valence-band top and 1.38 eV below the conduction-band bottom. (0/−1) isn't settled, and came out 4.24 eV above the valence-band top and 0.82 eV below the conduction-band bottom.", "Counting from the valence-band top, the study from r²SCAN's energies, in the same gap, has (+6/+5) at 2.63 eV; (+5/+4) at 2.63 eV; (+4/+3) at 3.16 eV; (+3/+1) unsettled at 3.37 eV; (+1/0) at 3.74 eV; (0/−1) at 4.26 eV. Not all of that study's levels are settled.", "At a charge of +4, it has 6 O at 1.87 to 2.13 Å, and one Li atom has moved 2.7 Å away from it. At a charge of +3, with one unpaired electron and 75% of the atoms' spin on one W, it has 6 O at 1.97 to 2.13 Å, and one Li atom has moved 2.7 Å away from it. At a charge of +5, with one unpaired electron and 79% of the atoms' spin on one W, it has 6 O at 1.87 to 2.06 Å, and one Li atom has moved 2.7 Å away from it. At a charge of +6, it has 6 O at 1.84 to 2.06 Å, and one Li atom has moved 2.7 Å away from it. At a charge of +1, with one unpaired electron and 78% of the atoms' spin on one W, it has 6 O at 1.99 to 2.13 Å, and one Li atom has moved 2.7 Å away from it.", "Where W has a partly filled d or f shell, its levels are less sure, since its structures and spins come from semilocal functionals, and a hybrid too can misplace such a shell. At a charge of +6 the correction for the cell's size is 4.4 eV. It takes the charge as a point, and hasn't been tested here at so high a charge, so what rests on that state is less sure than usual.", "These further numbers aren't settled. By HSE06's own states, at +6, +5, +4, +3, +2, +1, 0 and −1, (+3/+2) lies 0.69 eV inside the conduction band.", "Each charge's spin was chosen at a k-point that splits degenerate levels, and in PBEsol unless another came close there, so a higher one may be the true one. Only its likeliest places were calculated, so a lower one may have been missed. At a charge of +4, +3, +5, +6 and +1 it has pushed one Li so far that it may have taken that atom's site, and left that atom as the interstitial. The two may then cost less apart. Only the nearest neighbours are listed, so longer bonds may be left out.", "The charge +5 is stable by only 0.10 eV, which is within this method's error, so it may not be stable at all. In such a compound of W, HSE06's gap may be too wide as well as too narrow, and the levels' depths err with it.", "The remaining notes are on the crystal's structure and ground state.", "Learned potentials relaxed some other structures of this formula and put them higher, and DFT didn't calculate them, so one may still be lower."], "on_the_method": {"known_error": "This sort of defect wasn't checked systematically, but donors' levels deeper than 0.1 eV were 0.3 eV from measured ones on average, and anion vacancies' 0.5 eV."}}, "run_times": {"this_property": ["Our DFT code, r²SCAN single point (20 atoms, 72 k-points): 14 s on 4 vCPUs (AMD EPYC).", "Our DFT code, HSE06 single point with band energies (20 atoms, 40 k-points, bands at 7 k-points): 95 s on 16 vCPUs (AMD EPYC).", "Our DFT code, r²SCAN single point with band energies (20 atoms, 120 k-points, bands at 4 k-points): 5 s on 16 vCPUs (AMD EPYC).", "Our DFT code, r²SCAN DFPT Γ-point phonons, permittivity and Born charges with their ground state (20 atoms, 72 k-points, further k-points of its own for the field's response): 46 s on 16 vCPUs (AMD EPYC).", "pydefect, finite-size charge corrections, 45 runs: 2 to 3 s each on 4 vCPUs, summing to 94 s.", "Its runs, timed or not, include those on the perfect crystal, and the semilocal search for the defect's structures."]}}